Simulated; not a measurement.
{"material": "amorphous Ge₀.₉Tb₀.₁O₁.₉₅ on GaN", "family": "amorphous insulators on GaN and silicon carbide", "design": {"channel": "GaN", "host": "Ge", "guest": "Tb", "share": 0.1, "nitrogen": 0}, "what": "one cell of amorphous Ge₀.₉Tb₀.₁O₁.₉₅", "formula": "Tb4Ge34O74", "method": "Quenched from the melt with the learned potential PET-MAD, which also gave the vibrations, and relaxed with its cell in r²SCAN (our DFT code). The gap with vibrations is from one snapshot, so its difference from the gap at rest is noisy. A gap is at Γ. It passes over one filled level for every 20 anions, and up to as many empty ones that are spread over fewer than ten atoms. The optical permittivity is from r²SCAN in VASP.", "check_against_measurements": {"summary": "Barriers for holes were compared with 18 photoemission values from three groups, mostly of simple oxides on GaN. A change of insulator within one group's values was 0.63 eV off, against 1.03 eV for predicting no change, but among the metal oxides alone it was hardly better than predicting no change. Barriers for electrons failed the same check (1.6 eV off, no better than no change), and oxynitrides, the interface's own dipole and the other properties are unchecked.", "properties": {"barrier for holes": {"bar": "missed, with an error in a change of 0.63 eV, where 0.5 was allowed and predicting no change gives 1.03", "least_change_taken_as_resolved": "0.65 eV"}}, "failed": {"barrier for electrons": "an error in a change of 1.63 eV, against a bar of 0.50 and 1.60 for predicting no change"}}, "known_limit": "Against 12 measured cases on GaN and SiC, ten of this method's conduction edges were within about 0.8 eV, as often high as low. MgO's was about 3 eV too low, and that of an oxide of Al and Ti 1.5 eV too high. So a change in the barrier for electrons between insulators was no better than predicting none. Where our DFT code holds a lanthanide's 4f shell in the core, it uses pslibrary's PAW files with an added f projector. That projector was set by agreement with VASP, so a repeat in VASP isn't wholly independent.", "caveats": ["The learned potential treated Tb as Y. DFT has Tb with its 4f shell in the core, so the edges leave out any 4f levels.", "By our own rule, a cell is partly crystallised if its cations' strongest Bragg peak is over half a perfect crystal's. Glassy ones have 0.15 to 0.4 of it, and some lie between.", "The hybrid's gaps of these glasses can miss those of real films by about 2 eV either way. Silica's is 9.9 eV against a measured 8.9 (Afanas'ev and Stesmans, 2000), and MgO's barriers on GaN are 2.3 eV for holes and 0.1 for electrons, against a measured 1.2 and 2.8 (Supardan and colleagues, 2019)."], "quench_ps": 14.4, "partly_crystallised": false, "density_g_cm3": 3.997, "optical_permittivity_zz": 2.696, "gap_ev": {"r2scan": 3.544, "hse06": 4.703, "dielectric_dependent_pbe0": 6.717, "dielectric_dependent_pbe0_with_vibrations": 6.362}, "cations": {"Ge": {"anions_around": 4.059, "median_bond_angstrom": 1.749}, "Tb": {"anions_around": 7.25, "median_bond_angstrom": 2.383}}, "largest_force_left_ev_angstrom": 0.035, "structure_from_learned_potential": {"lattice_angstrom": [[12.142, 0.0, 0.0], [0.0, 12.142, 0.0], [0.0, 0.0, 12.142]], "sites_fractional": [["Tb", 0.3371, 0.3379, 0.9047], ["Ge", 0.1442, 0.2118, 0.5755], ["O", 0.3927, 0.0957, 0.1895], ["Ge", 0.9308, 0.6976, 0.2979], ["O", 0.65, 0.5488, 0.5073], ["O", 0.3928, 0.7362, 0.7572], ["O", 0.6517, 0.3279, 0.4105], ["Ge", 0.4209, 0.9759, 0.2637], ["Tb", 0.7105, 0.5105, 0.3415], ["O", 0.5695, 0.7771, 0.096], ["Ge", 0.1021, 0.1732, 0.2343], ["O", 0.8914, 0.7018, 0.654], ["O", 0.7658, 0.8684, 0.7958], ["O", 0.8327, 0.7064, 0.4043], ["O", 0.6367, 0.5413, 0.056], ["O", 0.3888, 0.6363, 0.1547], ["O", 0.4292, 0.3259, 0.7558], ["O", 0.6514, 0.7171, 0.6647], ["O", 0.5791, 0.6824, 0.8938], ["Ge", 0.4895, 0.1901, 0.1413], ["O", 0.4376, 0.2741, 0.0394], ["O", 0.9489, 0.9402, 0.0321], ["O", 0.7925, 0.8777, 0.5634], ["Ge", 0.5914, 0.6751, 0.5379], ["O", 0.2729, 0.7131, 0.3366], ["Ge", 0.9469, 0.2786, 0.4024], ["O", 0.1884, 0.2554, 0.8714], ["O", 0.3757, 0.7815, 0.9727], ["O", 0.7224, 0.1419, 0.2805], ["O", 0.6139, 0.0077, 0.6855], ["O", 0.767, 0.4079, 0.1695], ["Ge", 0.9072, 0.4402, 0.1935], ["Tb", 0.4485, 0.4458, 0.1358], ["Ge", 0.4752, 0.7793, 0.8676], ["O", 0.7065, 0.0758, 0.8918], ["O", 0.2711, 0.4198, 0.0641], ["Ge", 0.7781, 0.7885, 0.6759], ["Ge", 0.2514, 0.3775, 0.3617], ["O", 0.9, 0.4029, 0.3411], ["Ge", 0.4053, 0.6159, 0.6789], ["Ge", 0.1422, 0.4747, 0.0803], ["O", 0.7464, 0.9535, 0.1293], ["O", 0.3669, 0.2994, 0.3943], ["O", 0.489, 0.3773, 0.5415], ["O", 0.6573, 0.2464, 0.6641], ["O", 0.3536, 0.9757, 0.3908], ["Ge", 0.2693, 0.6133, 0.2366], ["O", 0.0666, 0.2908, 0.4806], ["O", 0.0358, 0.3974, 0.1465], ["Ge", 0.9676, 0.4565, 0.8961], ["Ge", 0.0617, 0.2192, 0.8246], ["O", 0.6814, 0.4648, 0.8643], ["O", 0.9636, 0.327, 0.8368], ["O", 0.3667, 0.8661, 0.1882], ["Ge", 0.9662, 0.0842, 0.0222], ["Ge", 0.2136, 0.0046, 0.4069], ["O", 0.972, 0.1884, 0.293], ["Ge", 0.4279, 0.7689, 0.1051], ["Ge", 0.7301, 0.428, 0.0129], ["O", 0.4451, 0.1515, 0.603], ["Ge", 0.1785, 0.5471, 0.5773], ["O", 0.9386, 0.8141, 0.2159], ["O", 0.4483, 0.6589, 0.5489], ["O", 0.5291, 0.482, 0.3151], ["O", 0.138, 0.8849, 0.4347], ["O", 0.5606, 0.9583, 0.2847], ["O", 0.5382, 0.9075, 0.8716], ["O", 0.2561, 0.2984, 0.6018], ["O", 0.8469, 0.1581, 0.0597], ["O", 0.1796, 0.2906, 0.2718], ["Ge", 0.658, 0.9649, 0.8142], ["Ge", 0.5885, 0.1317, 0.619], ["O", 0.7787, 0.9316, 0.3456], ["O", 0.7916, 0.7425, 0.0484], ["O", 0.6756, 0.2952, 0.9942], ["O", 0.0773, 0.1444, 0.0958], ["O", 0.604, 0.1099, 0.0991], ["Ge", 0.5581, 0.5404, 0.8779], ["O", 0.8399, 0.2207, 0.4772], ["Ge", 0.8551, 0.8604, 0.1068], ["Ge", 0.4009, 0.2881, 0.6229], ["O", 0.1518, 0.6013, 0.1545], ["Ge", 0.5041, 0.3587, 0.3873], ["O", 0.1876, 0.6892, 0.5518], ["Ge", 0.1616, 0.7458, 0.4234], ["O", 0.5167, 0.5364, 0.7329], ["O", 0.1661, 0.0541, 0.2814], ["O", 0.8227, 0.4678, 0.6247], ["O", 0.2877, 0.5316, 0.6732], ["Ge", 0.7114, 0.1561, 0.0107], ["O", 0.9217, 0.5627, 0.8161], ["O", 0.0007, 0.1035, 0.8853], ["Ge", 0.6926, 0.003, 0.2535], ["O", 0.3088, 0.4772, 0.2697], ["O", 0.6316, 0.1011, 0.4827], ["O", 0.8954, 0.5826, 0.2196], ["O", 0.0531, 0.6715, 0.3662], ["Tb", 0.6538, 0.4196, 0.6541], ["O", 0.6165, 0.7788, 0.4417], ["O", 0.873, 0.4591, 0.0075], ["Ge", 0.7527, 0.8262, 0.4356], ["O", 0.0614, 0.1792, 0.6855], ["O", 0.0955, 0.4978, 0.9465], ["Ge", 0.7129, 0.1952, 0.4141], ["O", 0.5153, 0.2948, 0.2375], ["O", 0.1973, 0.4769, 0.4514], ["O", 0.6836, 0.6543, 0.2469], ["Ge", 0.6751, 0.679, 0.1098], ["O", 0.0509, 0.5156, 0.6314], ["O", 0.1904, 0.0894, 0.5181], ["Ge", 0.917, 0.5597, 0.6721], ["O", 0.4484, 0.4865, 0.9507]]}, "structure_after_r2scan": {"lattice_angstrom": [[11.981, -0.174, -0.005], [-0.174, 11.949, -0.265], [-0.005, -0.265, 12.456]], "sites_fractional": [["Tb", 0.3415, 0.3256, 0.9059], ["Ge", 0.135, 0.2148, 0.5747], ["O", 0.3965, 0.091, 0.1892], ["Ge", 0.9364, 0.7007, 0.2977], ["O", 0.6561, 0.5501, 0.5078], ["O", 0.3933, 0.739, 0.7629], ["O", 0.6471, 0.3267, 0.4147], ["Ge", 0.4205, 0.9749, 0.2644], ["Tb", 0.7136, 0.5177, 0.3404], ["O", 0.5706, 0.7786, 0.0998], ["Ge", 0.099, 0.1656, 0.2337], ["O", 0.8992, 0.7082, 0.6589], ["O", 0.7708, 0.8816, 0.7903], ["O", 0.8384, 0.7107, 0.4031], ["O", 0.6327, 0.5396, 0.0636], ["O", 0.3894, 0.6333, 0.1537], ["O", 0.4277, 0.3251, 0.7528], ["O", 0.6552, 0.7229, 0.6652], ["O", 0.5789, 0.6838, 0.8985], ["Ge", 0.4937, 0.1867, 0.14], ["O", 0.4397, 0.2668, 0.0411], ["O", 0.9505, 0.9366, 0.0292], ["O", 0.8025, 0.8823, 0.565], ["Ge", 0.5948, 0.6763, 0.5408], ["O", 0.2823, 0.7106, 0.3431], ["Ge", 0.9443, 0.2716, 0.3977], ["O", 0.1835, 0.2573, 0.8606], ["O", 0.3768, 0.7824, 0.9769], ["O", 0.7139, 0.141, 0.2855], ["O", 0.6011, 0.0058, 0.6862], ["O", 0.7675, 0.4051, 0.1618], ["Ge", 0.9076, 0.4338, 0.1959], ["Tb", 0.452, 0.4434, 0.1355], ["Ge", 0.4765, 0.7812, 0.8737], ["O", 0.7091, 0.0855, 0.8851], ["O", 0.2706, 0.4092, 0.0646], ["Ge", 0.7859, 0.7955, 0.6743], ["Ge", 0.2504, 0.378, 0.3583], ["O", 0.9008, 0.3945, 0.3358], ["Ge", 0.4063, 0.6178, 0.6816], ["Ge", 0.1426, 0.468, 0.0794], ["O", 0.755, 0.9509, 0.1387], ["O", 0.3627, 0.2963, 0.3879], ["O", 0.4827, 0.3789, 0.5401], ["O", 0.6545, 0.2443, 0.6568], ["O", 0.3557, 0.9841, 0.3897], ["Ge", 0.2725, 0.6113, 0.2395], ["O", 0.0632, 0.2891, 0.478], ["O", 0.0297, 0.3889, 0.1359], ["Ge", 0.9682, 0.4635, 0.8961], ["Ge", 0.0522, 0.2202, 0.8192], ["O", 0.6792, 0.4681, 0.8681], ["O", 0.9554, 0.3282, 0.8396], ["O", 0.3594, 0.8613, 0.1907], ["Ge", 0.9669, 0.0829, 0.0176], ["Ge", 0.2134, 0.0085, 0.4051], ["O", 0.9675, 0.1718, 0.2938], ["Ge", 0.4268, 0.7676, 0.1058], ["Ge", 0.7296, 0.4331, 0.0103], ["O", 0.4362, 0.1491, 0.5974], ["Ge", 0.1788, 0.5497, 0.5733], ["O", 0.9468, 0.815, 0.2162], ["O", 0.4506, 0.6579, 0.5555], ["O", 0.53, 0.4854, 0.3213], ["O", 0.1391, 0.8848, 0.4309], ["O", 0.5604, 0.9481, 0.2814], ["O", 0.5421, 0.9122, 0.8751], ["O", 0.251, 0.304, 0.5995], ["O", 0.8495, 0.1595, 0.0585], ["O", 0.1654, 0.2945, 0.2725], ["Ge", 0.6572, 0.9709, 0.8087], ["Ge", 0.5801, 0.1262, 0.6155], ["O", 0.7818, 0.9351, 0.3526], ["O", 0.7945, 0.736, 0.0537], ["O", 0.6748, 0.2967, 0.9886], ["O", 0.0801, 0.1384, 0.0964], ["O", 0.6079, 0.1078, 0.0939], ["Ge", 0.5538, 0.5395, 0.8767], ["O", 0.8362, 0.2215, 0.4762], ["Ge", 0.8623, 0.8577, 0.1101], ["Ge", 0.3962, 0.289, 0.6213], ["O", 0.1526, 0.5949, 0.1605], ["Ge", 0.5018, 0.36, 0.3868], ["O", 0.1885, 0.6941, 0.5512], ["Ge", 0.1677, 0.7449, 0.4249], ["O", 0.5151, 0.5376, 0.7347], ["O", 0.1693, 0.0527, 0.2811], ["O", 0.8216, 0.4703, 0.6376], ["O", 0.2846, 0.5344, 0.6694], ["Ge", 0.7132, 0.1594, 0.0084], ["O", 0.9447, 0.573, 0.8155], ["O", 0.9975, 0.1021, 0.8834], ["Ge", 0.6957, 0.9969, 0.2592], ["O", 0.3116, 0.4746, 0.2684], ["O", 0.6259, 0.0921, 0.4826], ["O", 0.8933, 0.5779, 0.2276], ["O", 0.0585, 0.6687, 0.3621], ["Tb", 0.6502, 0.4209, 0.6504], ["O", 0.6194, 0.779, 0.4477], ["O", 0.8706, 0.4753, 0.0011], ["Ge", 0.7575, 0.8299, 0.4393], ["O", 0.0487, 0.1833, 0.6806], ["O", 0.0992, 0.4982, 0.9511], ["Ge", 0.7051, 0.1927, 0.4189], ["O", 0.5167, 0.2959, 0.2364], ["O", 0.1985, 0.4803, 0.4474], ["O", 0.6841, 0.6627, 0.2504], ["Ge", 0.6741, 0.6799, 0.1164], ["O", 0.0484, 0.5146, 0.6206], ["O", 0.184, 0.0909, 0.5174], ["Ge", 0.9227, 0.565, 0.677], ["O", 0.4453, 0.4842, 0.9502]]}, "run_times": ["r²SCAN and HSE06 on the channel's crystal in our DFT code (4 atoms): 11 s on 16 vCPUs (Intel Xeon).", "melt, quench and vibrations of the glass with PET-MAD, 6 runs (112 atoms): 1,590 to 2,418 s each on 4 vCPUs (AMD EPYC, Intel Xeon).", "r²SCAN relaxation of the glass in our DFT code, 6 runs (112 atoms): 194 to 438 s each on 16 vCPUs (AMD EPYC, Intel Xeon).", "levels of the glass in our DFT code, once with HSE06 and twice with dielectric-dependent PBE0, 6 runs (112 atoms): 429 to 1,255 s each on 16 vCPUs (AMD EPYC, Intel Xeon).", "melt and quench of the insulator on the channel with PET-MAD, 10 runs (295 atoms): 761 to 1,491 s each on 16 vCPUs (AMD EPYC, Intel Xeon).", "r²SCAN relaxation of the stack in our DFT code, 10 runs (385 atoms): 508 to 1,031 s each on 16 vCPUs (AMD EPYC, Intel Xeon)."]}